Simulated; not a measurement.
{"formula": "Sr3Cu3(PO4)4", "space_group": "C2/c", "property": "surface energy and band edges", "of": {"face": "(0 0 1)", "termination": "half a plane of Cu, with CuO at 0.46 Å, O at 0.68 Å, O at 1.18 Å, PO at 1.51 Å, O at 1.74 Å, PO at 1.85 Å, Sr at 2.12 Å, O at 2.88 Å, O at 3.14 Å, Sr at 3.85 Å, O at 4.55 Å, O at 4.81 Å, Sr at 5.57 Å, PO at 5.84 Å, O at 5.95 Å, PO at 6.18 Å, O at 6.51 Å, O at 7.01 Å, CuO at 7.23 Å, Cu at 7.69 Å, CuO at 8.15 Å, O at 8.37 Å, O at 8.87 Å and PO at 9.20 Å beneath it as cut"}, "method": {"name": "r²SCAN on a slab, with HSE06 for the band edges that are marked so", "program": "dft"}, "notes": ["The cut leaves half of one plane on each side, and a face that ends in a whole plane can have very different values.", "The cut breaks 13.4 Cu–O (1.91 to 2.03 Å) and 4.5 Sr–O (2.60 Å) bonds per nm², for the two new faces together.", "The slab is bare and stoichiometric. A learned potential (PET-OMat) chose its cut and starting positions, from which r²SCAN relaxed it, with its middle held.", "The remaining notes are on the crystal's structure and ground state.", "r²SCAN can choose the wrong magnetic order, or give one to a crystal that really has none."], "caution": "Some of these results are doubtful; see the notes after them.", "structure": {"cell": {"a": 18.144, "b": 4.923, "c": 17.304, "beta": 117.23}, "sites": [["Sr", "4e", 0, 0.215, 0.25], ["Sr", "8f", 0.1518, 0.1922, 0.138], ["Cu", "4c", 0.25, 0.25, 0], ["Cu", "8f", 0.1014, 0.2393, 0.4701], ["P", "8f", 0.018, 0.2991, 0.6009], ["P", "8f", 0.2198, 0.2436, 0.3808], ["O", "8f", 0.0067, 0.3903, 0.1133], ["O", "8f", 0.0485, 0.1504, 0.6872], ["O", "8f", 0.063, 0.1889, 0.9702], ["O", "8f", 0.0913, 0.2877, 0.5768], ["O", "8f", 0.1351, 0.2897, 0.3783], ["O", "8f", 0.2146, 0.0726, 0.5443], ["O", "8f", 0.2189, 0.3232, 0.296], ["O", "8f", 0.2486, 0.0542, 0.9043]], "relaxed_in": "r²SCAN", "starting_structure": "a calculated one from the Materials Project", "slab": {"atoms": 208, "thickness_A": 30.8, "surface_cell": {"a": 4.92, "b": 18.14, "gamma": 90.0}}}, "values": {"surface_energy_J_per_m2": null, "ionisation_energy_eV": null, "electron_affinity_eV": null}, "ground_state": {"method": "r²SCAN", "program": "dft", "energy_above_hull_meV_per_atom": 6, "magnetic_order": "antiferromagnetic"}, "notes_on_the_results": {"notes": ["The slab, or the cell that it's set against, may not have kept the crystal's state of spins and orbitals, since the slab has under a quarter of that cell's gap. So its figures are unreliable, and none is given as a value.", "The remaining notes are on the crystal's structure and ground state.", "Without a U, the gap in r²SCAN of a compound with moments on an open d shell can be several times too narrow."], "on_the_method": {"known_error": "None applies, since it gives no value."}}, "run_times": {"this_property": ["The learned potential PET-OMat, first guess at the structure, which DFT may not use (104 atoms): 20 s on 4 vCPUs (AMD EPYC).", "The learned potential PET-OMat, screening and relaxations of candidate slabs, 6 runs: from 7 s (at most 96 atoms) to 7.4 min (at most 200 atoms, 3 faces) on 16 vCPUs (AMD EPYC), summing to 17 min.", "r²SCAN single point, 17 runs (spin-polarised): from 71 s (104 atoms, 4 k-points, cell with vacuum) to 14 min (208 atoms, 12 k-points, cell with vacuum) on 16 vCPUs (AMD EPYC), summing to 93 min.", "r²SCAN single point, 3 runs (208 atoms, 33 k-points, spin-polarised, cell with vacuum): 13 to 35 min each on 32 vCPUs (Intel Xeon), summing to 72 min.", "r²SCAN relaxation in a fixed cell, 6 runs (104 atoms, spin-polarised, cell with vacuum): from 1.7 min (4 k-points, 7 steps) to 11 min (16 k-points, 9 steps) on 16 vCPUs (AMD EPYC), summing to 30 min.", "r²SCAN relaxation in a fixed cell, 4 runs (208 atoms, spin-polarised, cell with vacuum): from 8.3 min (10 k-points, 8 steps) to 19 min (16 k-points, 9 steps) on 32 vCPUs (AMD EPYC), summing to 52 min.", "r²SCAN single point with band energies, 4 runs (spin-polarised): from 30 s (104 atoms, 4 k-points, bands at 1 k-point) to 20 min (208 atoms, 12 k-points, bands at 18 k-points, cell with vacuum) on 16 vCPUs (AMD EPYC), summing to 37 min.", "r²SCAN single point with band energies, 2 runs (208 atoms, 33 k-points, bands at 14 k-points, spin-polarised, cell with vacuum): 42 to 45 min each on 32 vCPUs (Intel Xeon).", "HSE06 single point with band energies (104 atoms, 4 k-points, bands at 1 k-point, spin-polarised): 2.6 min on 32 vCPUs (AMD EPYC).", "HSE06 single point, 2 runs (104 atoms, 4 k-points, spin-polarised, cell with vacuum): 11 to 12 min each on 16 vCPUs (AMD EPYC).", "HSE06 single point, 2 runs (104 atoms, 10 k-points, spin-polarised, cell with vacuum): 8.8 to 27 min each on 32 vCPUs.", "Together these used 187 vCPU-hours.", "These runs were for 4 cuts of its faces together."]}}